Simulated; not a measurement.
{"formula": "InAl4Te7", "space_group": "Pmn2_1", "property": "band gap", "method": {"name": "HSE06, without phonons or spin–orbit coupling", "program": "dft", "known_error": "We have no test on such magnets, and in our tests on 44 magnetic insulators of 3d metals HSE06 missed the measured gap by 0.7 eV on average."}, "notes": ["Whether the gap is direct is judged in the zone of the magnetic cell, which is twice as large as the crystal's primitive cell and folds its bands.", "Spin–orbit coupling, which is left out, may narrow or close this gap.", "In our tests on 257 tellurides, it took 0.2 eV off the gap in the median, and up to 0.6.", "HSE06 with spin–orbit coupling isn't set up here for magnets.", "The remaining notes are on the crystal's structure and ground state.", "The ground state's band edges weren't searched for again with spin–orbit coupling, so its gap with that may be too wide. The ground state's two gaps alone don't show whether spin–orbit coupling has inverted the bands.", "r²SCAN+rVV10 can choose the wrong magnetic order, or give one to a crystal that really has none."], "structure": {"cell": {"a": 17.012, "b": 7.005, "c": 6.856}, "sites": [["In", "2a", 0, 0.0705, 0], ["Al", "4b", 0.1223, 0.6456, 0.1707], ["Al", "4b", 0.2486, 0.8411, 0.6809], ["Te", "2a", 0, 0.8104, 0.3351], ["Te", "4b", 0.1129, 0.7152, 0.7991], ["Te", "4b", 0.1159, 0.2927, 0.2911], ["Te", "4b", 0.2438, 0.2039, 0.7931]], "relaxed_in": "r²SCAN+rVV10", "starting_structure": "a calculated one from the Alexandria database"}, "values": {"band_gap_eV": 0.53, "gap_type": "indirect", "least_direct_gap_eV": 0.61, "band_gap_with_spin_orbit_eV": null, "sizes_of_the_largest_moments_within_atomic_spheres_μB": {"In": 0.21}}, "ground_state": {"method": "r²SCAN+rVV10", "program": "dft", "energy_above_hull_meV_per_atom": 72, "band_gap_eV": 0.29, "band_gap_with_spin_orbit_eV": 0.19, "magnetic_order": "antiferromagnetic"}, "run_times": {"this_property": ["HSE06 single point with band energies, 2 runs (48 atoms, 4 k-points, spin-polarised): 3.5 min (bands at 3 k-points) and 12 min (bands at 7 k-points) on 32 vCPUs (Intel Xeon)."]}}